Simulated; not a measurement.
{"formula": "Zn2MnWO6", "space_group": "R3", "property": "band gap", "method": {"name": "HSE06, without phonons or spin–orbit coupling, but for the values that name the coupling", "program": "dft", "known_error": "In our tests on 44 magnetic insulators of 3d metals, HSE06 missed the measured gap, mostly an edge of absorption, by 0.7 eV on average, and was usually too wide."}, "notes": ["Whether the gap is direct is judged in the zone of the magnetic cell, which is twice as large as the crystal's primitive cell and folds its bands.", "Excitations within a partly filled d shell can absorb light far below this gap.", "That is with the moments along c, and is only an estimate, since a magnet's band edges may be other states in the two methods.", "The remaining notes are on the crystal's structure and ground state.", "r²SCAN+U can choose the wrong magnetic order, or give one to a crystal that really has none."], "values": {"band_gap_eV": 3.13, "gap_type": "direct", "least_direct_gap_eV": 3.13, "band_gap_with_spin_orbit_eV": 3.05, "sizes_of_the_largest_moments_within_atomic_spheres_μB": {"Mn": 4.18}}, "structure": {"cell": {"a": 5.234, "c": 14.009}, "sites": [["Zn", "3a", 0, 0, 0], ["Zn", "3a", 0, 0, 0.4658], ["Mn", "3a", 0, 0, 0.7109], ["W", "3a", 0, 0, 0.2113], ["O", "9b", 0.0148, 0.6993, 0.2764], ["O", "9b", 0.0487, 0.3774, 0.7814]], "relaxed_in": "r²SCAN+U (U = 1.7 eV on Mn and 3 eV on W)", "starting_structure": "a calculated one from the Alexandria database"}, "ground_state": {"method": "r²SCAN+U", "program": "dft", "energy_above_hull_meV_per_atom": 68, "band_gap_eV": 2.31, "band_gap_with_spin_orbit_eV": 2.23, "magnetic_order": "antiferromagnetic"}, "notes_on_the_results": {"notes": ["The gap with spin–orbit coupling is HSE06's, less the 0.08 eV that the coupling takes from the gap in r²SCAN+U on this structure."]}, "run_times": {"this_property": ["HSE06 single point with band energies (20 atoms, 32 k-points, bands at 2 k-points, spin-polarised): 75 s on 16 vCPUs (Intel Xeon)."]}}